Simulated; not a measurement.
{"formula": "BaMgGe2", "space_group": "Pnma", "property": "optical response and colour of a metal", "method": {"name": "r²SCAN", "program": "dft", "known_error": "In our tests on 21 metals, its reflectance near 633 nm missed the measured one by 4 percentage points in the median, but by 19 to 28 in copper, TiN and AuAl₂, and in an earlier test by 38 in VN."}, "notes": ["The spectrum is that of independent particles, without local fields or spin–orbit coupling. The free electrons' damping isn't calculated, but taken as 0.1 eV. The transitions between bands are smeared by 0.1 eV, and their lifetimes, which would smooth peaks and dips, are left out.", "A reflectance is a flat surface's at normal incidence, and the colour is that of its mirror reflection in daylight. They and ε are means over polarisations. The film is free-standing and has that mean ε, and the sunlight is AM1.5G. The sphere is far smaller than the wavelength, and a value for a range is a mean over photon energy. The dip is the lowest clear local minimum from 390 to 750 nm, and its place is only rough.", "The lowest plasmon is taken as the first energy at which ε₁ rises through zero with an ε₂ under 2, or under 5 if that zero is sharp. The strongest peak of energy loss can lie far higher. Over 8 eV ε₁ often grazes zero, so the plasmon can be many eV wide, and another zero could have counted. Its energy hasn't been tested against measurement."], "structure": {"cell": {"a": 8.381, "b": 4.243, "c": 11.646}, "sites": [["Ba", "4c", 0.1179, 0.25, 0.1271], ["Mg", "4c", 0.0166, 0.25, 0.6231], ["Ge", "4c", 0.1908, 0.25, 0.8261], ["Ge", "4c", 0.1963, 0.25, 0.4266]], "relaxed_in": "r²SCAN", "starting_structure": "a calculated one from the Alexandria database"}, "values": {"unscreened_plasma_energy_of_free_electrons_eV": 1.97, "least_unscreened_plasma_energy_over_polarisations_eV": 1.36, "polarisation_of_plasmon_and_onset": "along b", "lowest_plasmon_eV": 11.93, "interband_onset_eV": null, "reflectance_percent": {"450 nm": 49, "550 nm": 44, "633 nm": 41, "650 nm": 40}, "permittivity_at_633_nm": {"ε1": 12, "ε2": 12}, "dip_in_reflectance": {"wavelength_nm": 670, "reflectance_percent": 39}, "interband_ε2": {"0.5 eV": 28, "0.75 eV": 21, "1 eV": 17, "1.25 eV": 13, "1.5 eV": 15, "2 eV": 13, "3 eV": 20, "5 eV": 6.6}, "colour_CIELAB": {"L*": 72, "a*": 0, "b*": -6, "C*": 6}, "sunlight_absorbed_by_an_opaque_piece_percent": 55, "daylight_through_a_10_nm_film_percent": 27, "width_of_hyperbolic_range_eV": 0.0, "absorption_of_a_small_sphere_in_water_um2_per_um3": {"400 to 700 nm": 9.8, "700 to 1350 nm": 5.0}, "mean_interband_ε2_from_800_to_2500_nm": 18}, "ground_state": {"method": "r²SCAN", "program": "dft", "energy_above_hull_meV_per_atom": 49, "magnetic_order": "none"}, "notes_on_the_results": {"notes": ["The free electrons' plasma energy is 1.97 eV (1.4 along a, 2.8 along b and 1.4 along c). The plasmon is given for light polarised along b, where the crystal conducts best. That polarisation's ε₁ first rises through zero at 0.48 eV, but with an ε₂ of 56 that is too damped to count as a plasmon. The lowest zero that is sharp, or has little loss, is the plasmon at 11.93 eV.", "Up to 8 eV, the mean ε₂ of the transitions between bands has a local peak of 21 at 2.9 eV. For light polarised along b, the ε₂ of the transitions between bands is already over 1 at 0.3 eV, the lowest energy that is looked at, so no onset is given. A clear window, in which it stays under 1 just above the plasmon, is looked for only where the plasmon lies under 5 eV.", "At 633 nm, depending on the polarisation, it reflects 41% along a, 39% along b and 43% along c, a contrast of 3 points by the unrounded values.", "The absorption of a small sphere of it in water has no strong, clear peak between 0.5 and 5 eV, but rises to 80 μm² per μm³ by 5 eV. The sphere's plasmon needs ε₁ near −3.5 and a small ε₂.", "From 2.97 eV to 3.62 eV, ε₁ is negative for one polarisation and positive for another, and that is the widest of several such stretches. But to count as hyperbolic it has to be larger in size than ε₂ in both, and no such range is 0.05 eV wide. Within that stretch it comes nearest at 3.48 eV, where ε is 1.2 + 14i along a, −7.7 + 16i along b and 0.27 + 14i along c."]}, "run_times": {"this_property": ["r²SCAN single point with independent-particle optics (16 atoms, 144 k-points, 72-point k-mesh for the optics, 232 bands, k·p interpolation between the k-points): 2.8 min on 4 vCPUs (AMD EPYC)."]}}